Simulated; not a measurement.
{"formula": "SrPt3Al2", "space_group": "P6/mmm", "property": "surface energy and work function", "of": {"face": "(0 0 0 1)", "termination": "half a plane of SrAl2, with 3 Pt at 1.95 Å beneath it as cut"}, "method": {"name": "r²SCAN on a slab", "program": "dft", "known_error": "In our r²SCAN tests, work functions were 0.2 eV too low on average and up to 0.7 (37 faces of 16 crystals), and five elements' mean surface energies within 21% of measurement; compounds' are untested."}, "notes": ["The surface stress is rough: in our test on one face of a metal, it went from 0.8 to 1.9 N/m with the mesh and the thickness.", "The cut leaves half of one plane on each side, and a face that ends in a whole plane can have very different values.", "The cut breaks 21.4 Pt–Al (2.55 Å), 21.4 Sr–Pt (3.45 Å), 10.7 Sr–Al (3.29 Å) and 3.6 Sr–Sr (3.90 Å) bonds per nm², for the two new faces together.", "The slab is bare and stoichiometric. A learned potential (PET-OMat) chose its cut and starting positions, from which r²SCAN relaxed it, with its middle held. A reconstruction may have been missed, and no other thickness was tried.", "The values leave out spin–orbit coupling."], "structure": {"cell": {"a": 5.69, "c": 3.902}, "sites": [["Sr", "1a", 0, 0, 0], ["Pt", "3g", 0.5, 0, 0.5], ["Al", "2c", "1/3", "2/3", 0]], "relaxed_in": "r²SCAN", "starting_structure": "a measured one from the Crystallography Open Database", "slab": {"atoms": 48, "thickness_A": 15.6, "surface_cell": {"a": 5.69, "b": 9.86, "gamma": 90.0}}}, "values": {"surface_energy_J_per_m2": 1.7, "work_function_eV": 3.47, "tensile_surface_stress_averaged_over_directions_N_per_m": 1.3, "outer_atoms_move_out_from_slab_middle_A": {"Sr": -0.34, "Al": -0.14}}, "ground_state": {"method": "r²SCAN", "program": "dft", "energy_above_hull_meV_per_atom": 0, "magnetic_order": "none"}, "notes_on_the_results": {"notes": ["Another cut of this face gives 1.72 J/m², as the mean of its two sides."]}, "run_times": {"this_property": ["The learned potential PET-OMat, first guess at the structure, which DFT may not use (6 atoms): 11 s on 4 vCPUs (AMD EPYC).", "The learned potential PET-OMat, screening and relaxations of candidate slabs, 4 runs (at most 112 atoms): from 25 s (1 face) to 2.1 min (11 faces) on 16 vCPUs, summing to 3.5 min.", "r²SCAN relaxation in a fixed cell, 6 runs (cell with vacuum): from 21 s (18 atoms, 70 k-points, 5 steps) to 1.7 min (60 atoms, 18 k-points, 5 steps) on 16 vCPUs (AMD EPYC), summing to 6.2 min.", "r²SCAN single point, 9 runs: from 20 s (12 atoms, 896 k-points) to 2.6 min (48 atoms, 60 k-points, cell with vacuum) on 16 vCPUs (AMD EPYC), summing to 11 min.", "r²SCAN single point, 3 runs (6 atoms): from 13 s (1,700 k-points) to 45 s (1,960 k-points) on 4 vCPUs (AMD EPYC), summing to 97 s.", "Together these used 5.6 vCPU-hours.", "These runs were for 6 cuts of its faces together."]}}